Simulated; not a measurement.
{"formula": "YbFe2O4", "space_group": "R-3m", "property": "a calculation that gave no result", "of": "the elastic constants, and the bulk, shear and Young's moduli, in a hybrid", "method": {"name": "small strains in a hybrid, starting from the crystal as relaxed in B3LYP", "program": "dft", "in_general": "The crystal is strained slightly along each independent direction, in the hybrid that relaxed it and its own magnetic order. Each cell's atoms are relaxed on a coarse k-mesh, and r²SCAN's change of stress on a fine one corrects for that, except in a magnetic or correlated insulator, or where a strain nearly closes r²SCAN's gap. The moduli are Hill's means at 0 K. The DFT code relaxes the crystal and each strained cell's atoms, and gives the stresses. Our own scripts combine them and fit the constants."}, "notes": ["Its times may leave out other runs that it had begun."], "structure": {"cell": {"a": 3.479, "c": 25.07}, "sites": [["Yb", "3a", 0, 0, 0], ["Fe", "6c", 0, 0, 0.2128], ["O", "6c", 0, 0, 0.1279], ["O", "6c", 0, 0, 0.2918]], "relaxed_in": "B3LYP", "starting_structure": "a measured one from the Crystallography Open Database"}, "notes_on_the_results": {"notes": ["The electrons did not reach self-consistency."]}, "run_times": {"this_calculation": ["r²SCAN relaxation in a fixed cell for the elastic constants, with its SCF unconverged, 14 runs (14 atoms, 1,352 k-points, spin-polarised): 6.4 to 41 min each on 16 vCPUs, summing to 4.5 h.", "r²SCAN relaxation in a fixed cell for the elastic constants, 5 runs (14 atoms, 1,352 k-points, spin-polarised): from 21 min (6 steps) to 59 min (7 steps) on 16 vCPUs, summing to 3.4 h.", "Together these used 127 vCPU-hours."]}}